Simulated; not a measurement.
{"material": "amorphous Sb₁₆Ge₁₄Se₅₃Te₁₇", "nominal_atomic_percent": {"Ge": 14.0, "Sb": 16.0, "Se": 53.0, "Te": 17.0}, "how_its_cells_were_made": "A learned potential (a NEP) cooled 6 melts of about 100 atoms (starting temperature 1200 K) at 0.7 K/ps, under 0.3 GPa, and another, PET-MAD, annealed them. VASP, in r²SCAN+rVV10 without spin, then relaxed each glass's atoms and volume at 0 K. The melts were cooled under a load, which was chosen to bring six trial glasses near their measured densities. So fast a quench leaves more disorder than a real glass has, and the composition may really crystallise or unmix.", "cell": "Number 1 of 6. One cell's values scatter about the glass's.", "atoms_in_the_cell": {"Ge": 14, "Sb": 16, "Se": 53, "Te": 17}, "structure": {"method": "A learned potential's quench, last relaxed in r²SCAN+rVV10 by our DFT code.", "cubic_cell_side_angstrom": 14.7, "positions_angstrom": {"Ge": [[9.98, 12.02, 5.79], [9.88, 5.58, 9.97], [5.5, 7.43, 10.45], [0.72, 4.88, 3.62], [13.7, 6.65, 9.24], [13.13, 4.89, 6.33], [9.7, 11.18, 11.12], [9.1, 9.4, 3.59], [6.9, 5.96, 8.08], [3.04, 13.64, 3.41], [8.68, 0.53, 5.38], [14.27, 2.98, 9.34], [2.13, 8.57, 9.31], [3.46, 7.42, 3.06]], "Sb": [[2.95, 0.8, 9.39], [13.13, 8.64, 3.87], [2.45, 4.07, 12.43], [7.05, 13.54, 12.7], [3.48, 9.23, 5.97], [4.34, 1.1, 13.64], [12.78, 11.2, 8.38], [9.01, 6.74, 1.25], [6.22, 14.28, 3.03], [5.86, 2.58, 8.26], [11.84, 1.62, 5.54], [11.09, 1.4, 10.53], [1.58, 12.35, 7.51], [1.59, 9.37, 0.74], [9.04, 2.94, 13.8], [6.31, 4.16, 1.66]], "Se": [[4.02, 0.9, 2.49], [7.06, 5.74, 14.45], [9.29, 6.07, 7.73], [5.75, 4.6, 6.55], [6.61, 8.6, 12.17], [6.43, 5.22, 10.32], [3.87, 8.08, 0.82], [10.7, 7.63, 3.72], [1.79, 10.29, 12.99], [0.72, 4.48, 5.95], [0.19, 10.58, 6.41], [3.78, 3.24, 9.7], [11.83, 12.11, 10.93], [7.3, 1.86, 0.72], [4.42, 0.71, 7.22], [0.77, 5.07, 9.49], [6.12, 8.22, 8.3], [3.23, 7.47, 11.13], [4.7, 3.67, 13.65], [9.23, 3.36, 10.53], [7.92, 9.26, 5.67], [5.76, 0.79, 11.47], [12.82, 7.12, 7.1], [10.09, 11.55, 3.43], [14.06, 6.54, 2.59], [11.82, 13.07, 6.77], [14.56, 8.7, 10.1], [9.88, 9.89, 6.82], [13.67, 14.07, 1.41], [2.59, 12.16, 1.51], [7.91, 13.11, 6.15], [9.51, 9.13, 9.84], [1.51, 5.16, 14.66], [14.36, 13.08, 9.09], [6.74, 1.62, 4.68], [12.06, 6.02, 10.84], [8.83, 10.84, 13.29], [4.82, 12.74, 4.65], [2.42, 7.31, 7.37], [1.79, 8.81, 4.02], [12.31, 3.48, 8.11], [13.31, 10.12, 1.76], [9.74, 1.74, 7.09], [5.22, 7.84, 4.61], [0.81, 1.52, 8.0], [8.19, 5.19, 3.18], [2.77, 10.84, 9.46], [10.38, 0.36, 3.74], [1.1, 14.25, 4.58], [1.88, 1.54, 12.71], [3.08, 5.06, 3.29], [7.62, 8.92, 1.83], [13.38, 2.25, 11.43]], "Te": [[11.0, 10.58, 0.27], [12.15, 9.04, 13.02], [0.27, 7.1, 13.62], [13.36, 3.44, 0.31], [13.69, 12.97, 13.84], [11.45, 4.26, 4.53], [10.3, 0.5, 13.09], [5.07, 11.93, 0.78], [8.05, 12.99, 10.04], [4.99, 11.64, 12.39], [14.35, 12.42, 3.32], [12.28, 6.6, 14.41], [0.02, 2.57, 2.53], [1.55, 12.84, 12.85], [9.0, 7.57, 11.8], [5.6, 11.64, 9.46], [10.76, 3.59, 1.31]]}}, "density": {"method": "The volume that VASP's r²SCAN+rVV10 gave after the learned potential's quench.", "known_error": "It was about 4% under the measured density in 32 chalcogenide glasses and films.", "g_per_cm3": 4.87}, "thermal_conductivity": {"method": "Calculated by the harmonic theory of Allen and Feldman, in r²SCAN+rVV10 without spin, by our plane-wave PAW DFT code. That relaxed the cell's atoms again at its volume, to 0.003 eV/Å, and found its force constants by perturbation theory, at 300 eV and Γ. They were interpolated to 4×4×4 wavevectors, with the long-ranged forces of the Born charges. A mode's diffusivity sums its couplings to the others by the heat flux, and we gave that sum's delta function a Gaussian's standard deviation of 0.33 meV, which is four spacings of the lower half of the modes. The modes have Bose–Einstein statistics, and the structure is frozen at every temperature. Anharmonicity, the long free paths of sound waves, any electrons' heat and a film's interfaces are left out.", "known_error": "It usually reads low, and it failed its check on changes. For about 35 chalcogenide glasses and films at room temperature, it gave a median of about 0.75 of the measured value, and 0.6 to 1.15 for eight in ten. Most bulk selenides read about 0.7, as did Ge₂Sb₂Te₅, the best-measured film, while one laboratory's films and two Te-rich glasses mostly read high. It followed the changes among bulk Ge–Ga–Se glasses, but among like tellurides it did worse than assuming none. Other temperatures are unchecked, and many such glasses soften or crystallise below 600 K.", "at_300_k_w_per_m_k": 0.138, "along_x_y_and_z_at_300_k_w_per_m_k": [0.165, 0.129, 0.121], "by_temperature_w_per_m_k": {"100 K": 0.127, "150 K": 0.134, "200 K": 0.136, "250 K": 0.138, "300 K": 0.138, "400 K": 0.139, "500 K": 0.14, "600 K": 0.14}}, "dielectric_response": {"method": "Perturbation theory in r²SCAN+rVV10 by our DFT code, on one shifted k-point, with the ions' part from the harmonic modes at Γ. One soft mode can dominate that part in a cell.", "known_error": "These weren't checked against measurements, and defect levels in a quenched cell's gap can inflate them. In 99 chalcogenide cells the electronic constant was a median 6% above that of a method in VASP, and the static one 9%. In this cell, the program warned that the k-points may be too few for this response.", "electronic_dielectric_constant": 9.63, "static_dielectric_constant": 19.4, "mean_born_charges_e": {"Ge": 2.58, "Sb": 2.82, "Se": -1.54, "Te": 0.04}}, "run_times": ["r²SCAN+rVV10 relaxation, perturbation theory with a field and Allen–Feldman sums in our DFT code (100 atoms): 1,295 s on 16 vCPUs (AMD EPYC)."]}